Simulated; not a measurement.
{"formula": "NbV3Pd12", "space_group": "P4/mmm", "property": "electric field gradients and quadrupole couplings", "method": {"name": "r²SCAN", "program": "our DFT code", "known_error": "In our tests on 74 crystals, none a known magnet or with a U, 83 quadrupole couplings lay typically 10% from the measured ones, but small ones can be far off, and in four salts with nearly degenerate d orbitals Fe's Mössbauer splittings were mostly 1.6 to 3 times too large."}, "notes": ["The gradients are for atoms at rest. Vzz is the tensor's principal value of largest size. A coupling is the size of eQVzz/h, for the isotope's tabulated quadrupole moment Q (Stone, IAEA, INDC(NDS)-0833, 2021). A site's number counts its element's sites in the structure's order.", "The gradients are those of the magnetic state, whose order, uneven filling of the orbitals or slight distortion can give a site a gradient or an asymmetry that the structure's symmetry forbids. Where it makes a site's atoms differ, the largest is given. An NQR line leaves out the hyperfine field of that order, which would split it.", "The remaining notes are on the crystal's structure and ground state.", "r²SCAN can give a metal moments that are too large, or that the real one lacks, and can choose the wrong order."], "caution": "Some of these results are doubtful; see the notes after them.", "structure": {"cell": {"a": 3.904, "c": 15.594}, "sites": [["Nb", "1a", 0, 0, 0], ["V", "1b", 0, 0, 0.5], ["V", "2g", 0, 0, 0.2584], ["Pd", "1c", 0.5, 0.5, 0], ["Pd", "1d", 0.5, 0.5, 0.5], ["Pd", "2h", 0.5, 0.5, 0.2498], ["Pd", "4i", 0, 0.5, 0.1241], ["Pd", "4i", 0, 0.5, 0.3753]], "relaxed_in": "r²SCAN", "starting_structure": "a calculated one from the Alexandria database"}, "values": {"sites": {"Nb": {"Vzz_1e21_V_per_m2": -0.35, "asymmetry": 0.0, "Vzz_axis": "along c", "isotope": "93Nb", "quadrupole_coupling_size_MHz": 2.67, "highest_NQR_line_MHz": 0.446}, "V1": {"Vzz_1e21_V_per_m2": null}, "V2": {"Vzz_1e21_V_per_m2": null}, "Pd1": {"Vzz_1e21_V_per_m2": -8.91, "asymmetry": 0.0, "isotope": "105Pd", "quadrupole_coupling_size_MHz": 142, "highest_NQR_line_MHz": 42.7}, "Pd2": {"Vzz_1e21_V_per_m2": -6.87, "asymmetry": 0.0, "isotope": "105Pd", "quadrupole_coupling_size_MHz": 110, "highest_NQR_line_MHz": 32.9}, "Pd3": {"Vzz_1e21_V_per_m2": -6.32, "asymmetry": 0.0, "isotope": "105Pd", "quadrupole_coupling_size_MHz": 101, "highest_NQR_line_MHz": 30.3}, "Pd4": {"Vzz_1e21_V_per_m2": -7.14, "asymmetry": 0.0, "isotope": "105Pd", "quadrupole_coupling_size_MHz": 114, "highest_NQR_line_MHz": 34.2}, "Pd5": {"Vzz_1e21_V_per_m2": -6.98, "asymmetry": 0.11, "isotope": "105Pd", "quadrupole_coupling_size_MHz": 111, "highest_NQR_line_MHz": 33.3}}}, "ground_state": {"method": "r²SCAN", "program": "our DFT code", "energy_above_hull_meV_per_atom": 8, "magnetic_order": "antiferromagnetic"}, "notes_on_the_results": {"notes": ["In 10²¹ V/m², Vzz comes out as +1.55 (asymmetry 0.00) at V1 and −1.74 (asymmetry 0.00) at V2. That isn't given as a value, since it changes much with the k-points.", "At Nb, a coarser mesh of k-points changes the gradient by 10%.", "By Löwdin's projections, Nb's d orbitals hold 4.04 electrons, and dxy + dx²−y² − (dxz + dyz)/2 − dz² is −0.01, with z along the axis of Vzz. These counts move charge from anions to cations, so they compare only between sites with like neighbours, and to about 0.03 electron. A positive imbalance makes Vzz more positive, but uneven p orbitals, which aren't counted, often outweigh it.", "The gradient at Pd1, Pd2, Pd3, Pd4 and Pd5 is what is left of large parts that cancel. In our repeats of gradients over 0.3 × 10²¹ V/m² that passed our other checks, our DFT code's and VASP's sizes differed by over a quarter at 3 of 36 sites of Pd and 12 of 55 of Pt.", "At Pd1, Pd2, Pd3, Pd4 and Pd5, a coarser mesh of k-points may change the gradient by up to a quarter, or by 0.04 × 10²¹ V/m² where it is small."]}, "run_times": {"this_property": ["Our DFT code, r²SCAN single point with electric field gradients, with its SCF unconverged, 2 runs (32 atoms, spin-polarised): 8.9 min (128 k-points) and 18 min (256 k-points) on 16 vCPUs (Intel Xeon).", "Our DFT code, r²SCAN single point with electric field gradients, 2 runs (32 atoms, spin-polarised): 13 min (128 k-points) and 33 min (256 k-points) on 32 vCPUs (Intel Xeon).", "Our DFT code, r²SCAN single point (32 atoms, 576 k-points, spin-polarised): 9.9 min on 16 vCPUs (Intel Xeon).", "Together these used 34 vCPU-hours."]}}